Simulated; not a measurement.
{"material": "Ba₀.₅Ca₀.₅SnO₃/La₀.₅Bi₀.₅ScO₃ on BaSnO₃(001)", "family": "junctions of perovskite oxides", "design": {"substrate": "BaSnO3", "face": "001", "first": "Ba0.5Ca0.5SnO3", "second": "La0.5Bi0.5ScO3"}, "junction": "Ba₀.₅Ca₀.₅SnO₃/La₀.₅Bi₀.₅ScO₃ on BaSnO₃(001)", "structure": "perovskite", "substrate": "BaSnO₃", "face": "(001)", "method": {"program": "dft", "version": "0.2.0 for most permittivities and relaxations of superlattices", "settings": "PAW at 520 eV. Each layer is relaxed in r²SCAN as a strained bulk crystal. Its band edges are those of a dielectric-dependent hybrid, which is PBE0 with its share of exact exchange set once to the inverse of the layer's electronic permittivity in r²SCAN. r²SCAN adds the shifts from a finer k-mesh and from spin–orbit coupling. The potentials at the atoms of an r²SCAN superlattice line up the two layers, whose middles are held while the interfaces relax, and the barriers are the mean of its two interfaces'."}, "check_against_measurements": {"summary": "The barrier for holes was compared with five measured junctions (Schafranek et al., 2011; Treske et al., 2015; Baniecki et al., 2017; Kim et al., 2019; Hoffmann et al., 2026), which are too few for a verdict. Two of the five are photoemission values that their authors think 0.3 and 0.4 eV too small, and two more junctions were left out since laboratories disagree. Its mean error was 0.58 eV in a value, more than the measured values' mean size of 0.34 eV, and 0.43 eV in a change between two junctions, which beats predicting no change (0.73 eV) only through one of the five. Two barriers calculated as 1.1 eV were measured as 0.16 and 0.30 eV, and one calculated as −0.54 eV as 0.15 eV. HSE06, which hadn't been chosen beforehand, did better on the same five, with 0.37 eV in a value and 0.16 eV in a change. The barrier for electrons did worse than predicting no change, with a mean error of 1.2 eV on six junctions, whose values were derived from valence offsets and gaps, or from tunnelling fits that their authors call underestimates (Kim et al., 2017 and 2019; Cho et al., 2021). Alloys and the gaps are unchecked.", "properties": {"barrier for holes": {"bar": "missed, with too few cases, an error in a change of 0.43 eV, against a bar of 0.35 and 0.73 for predicting no change, and an error in a value of 0.58 eV, against a bar of 0.17", "least_change_taken_as_resolved": "0.75 eV"}}, "failed": {"barrier for electrons": "an error in a change of 0.83 eV, against a bar of 0.13 and 0.27 for predicting no change"}}, "warnings": "An alloy is one small ordered cell, the interfaces are undoped, and the atoms don't vibrate. Whether a layer could be grown, or would relax its strain, separate or take another structure, is untested. Each bulk layer keeps a centre of inversion, so a ferroelectric is calculated unpolarised. The superlattice's free planes can polarise. In five junctions with a titanate, barring their moves in the plane changed the r²SCAN line-up by up to 0.05 eV. Relaxed in the DFT code's r²SCAN, eleven alloys' lattice constants lay from 0.1% below to 0.8% above the interpolated ones, so an alloy's strains can be out by that much. Two B cations in equal amounts are in rock-salt order, whose gap may be far from a random alloy's. The layers share an AO plane at one interface and a BO₂ plane at the other, and the barriers are the mean of the two. Those planes leave no charge even where the cations' valences differ, so any electron gas is left out.", "definitions": "The barrier for electrons is the second layer's conduction edge less the first's, and that for holes is the first's valence edge less the second's. Of the four methods, the last is the result, and the only one that the check against measurements speaks of. The substrate only sets the lattice in the plane. Strain is positive under tension, against a lattice that in an alloy is interpolated linearly between calculated ones.", "barriers_from_the_first_layer_into_the_second_eV": {"r²SCAN": {"electrons": 2.161, "holes": -0.885}, "HSE06": {"electrons": 2.354, "holes": -1.229}, "dielectric-dependent hybrid": {"electrons": 2.24, "holes": -1.449}, "that hybrid with spin–orbit coupling": {"electrons": 1.619, "holes": -1.444}}, "calculated_alignment": "staggered (type II)", "layers": [{"material": "Ba₀.₅Ca₀.₅SnO₃", "is_an_ordered_model_of_an_alloy": true, "strains_along_the_cell_vectors_in_the_plane_percent": [2.19, 2.19], "principal_strains_in_the_plane_percent": [2.19, 2.19], "strain_along_the_growth_percent": -1.02, "mean_bonds_A": {"Sn–O": 2.082}, "mean_B_O_B_angles_degrees": {"in the plane": 161.3, "across the plane": 154.4}, "electronic_permittivity_r2scan": 4.23, "share_of_exact_exchange": 0.236, "orbitals_of_the_edges_r2scan": {"valence": {"O 2p": 0.986, "Ba 5p": 0.011}, "conduction": {"O 2s": 0.221, "O 2p": 0.227, "Sn 5s": 0.459, "Ba 5s": 0.005, "Ba 6s": 0.047, "Ca 4s": 0.039}}, "gap_eV": {"r²SCAN": 2.198, "HSE06": 3.093, "dielectric-dependent hybrid": 3.68, "that hybrid with spin–orbit coupling": 3.683}, "structure_before_relaxing_A": {"symbols": ["O", "O", "O", "O", "O", "O", "O", "O", "O", "O", "O", "O", "Sn", "Sn", "Sn", "Sn", "Ba", "Ca", "Ba", "Ca"], "cell": [[5.842, 0.0, 0.0], [0.0, 5.842, 0.0], [0.0, 0.0, 7.981743]], "positions": [[1.31445, 1.60655, -0.19952], [4.23545, 1.31445, 0.19952], [1.60655, 4.52755, -0.19952], [4.52755, 4.23545, 0.19952], [0.292134, 0.0, 1.995436], [2.628866, 2.921, 1.995436], [1.31445, 1.60655, 4.190392], [4.23545, 1.31445, 3.791351], [1.60655, 4.52755, 4.190392], [4.52755, 4.23545, 3.791351], [-0.292134, 0.0, 5.986307], [3.213134, 2.921, 5.986307], [0.0, 0.0, 0.0], [2.921, 2.921, 0.0], [0.0, 0.0, 3.990871], [2.921, 2.921, 3.990871], [2.921, 0.0, 1.995436], [0.0, 2.921, 1.995436], [2.921, 0.0, 5.986307], [0.0, 2.921, 5.986307]]}, "structure_after_relaxing_A": {"symbols": ["O", "O", "O", "O", "O", "O", "O", "O", "O", "O", "O", "O", "Sn", "Sn", "Sn", "Sn", "Ba", "Ca", "Ba", "Ca"], "cell": [[5.842, 0.0, 0.0], [0.0, 5.842, 0.0], [0.0, 0.0, 8.003588]], "positions": [[1.268544, 1.650672, 7.6385], [4.273845, 1.35632, 0.169673], [1.568155, 4.48568, 7.833915], [4.573456, 4.191328, 0.365088], [0.288367, 0.304999, 2.000897], [2.442237, 2.826782, 2.000897], [1.268544, 1.650672, 4.366883], [4.273845, 1.35632, 3.832121], [1.568155, 4.48568, 4.171468], [4.573456, 4.191328, 3.636706], [5.553633, -0.304999, 6.002691], [3.399763, 3.015218, 6.002691], [-0.0, 0.0, 0.0], [2.921, 2.921, 0.0], [-0.0, 0.0, 4.001794], [2.921, 2.921, 4.001794], [2.939158, -0.076768, 2.000897], [-0.015256, 2.744456, 2.000897], [2.902842, 0.076768, 6.002691], [0.015256, 3.097544, 6.002691]]}}, {"material": "La₀.₅Bi₀.₅ScO₃", "is_an_ordered_model_of_an_alloy": true, "strains_along_the_cell_vectors_in_the_plane_percent": [2.22, 2.22], "principal_strains_in_the_plane_percent": [2.22, 2.22], "strain_along_the_growth_percent": -1.57, "mean_bonds_A": {"Sc–O": 2.136}, "mean_B_O_B_angles_degrees": {"in the plane": 146.5, "across the plane": 143.7}, "electronic_permittivity_r2scan": 5.32, "share_of_exact_exchange": 0.188, "orbitals_of_the_edges_r2scan": {"valence": {"O 2p": 0.817, "La 5d": 0.007, "La 4f": 0.009, "Bi 6s": 0.144, "Bi 6p": 0.015}, "conduction": {"O 2s": 0.051, "O 2p": 0.166, "Sc 3d": 0.214, "La 5d": 0.019, "La 4f": 0.03, "Bi 6p": 0.507}}, "gap_eV": {"r²SCAN": 3.474, "HSE06": 4.218, "dielectric-dependent hybrid": 4.471, "that hybrid with spin–orbit coupling": 3.858}, "structure_before_relaxing_A": {"symbols": ["O", "O", "O", "O", "O", "O", "O", "O", "O", "O", "O", "O", "Sc", "Sc", "Sc", "Sc", "La", "Bi", "La", "Bi"], "cell": [[5.842, 0.0, 0.0], [0.0, 5.842, 0.0], [0.0, 0.0, 7.97612]], "positions": [[1.31445, 1.60655, -0.199409], [4.23545, 1.31445, 0.199409], [1.60655, 4.52755, -0.199409], [4.52755, 4.23545, 0.199409], [0.292092, 0.0, 1.99403], [2.628908, 2.921, 1.99403], [1.31445, 1.60655, 4.187468], [4.23545, 1.31445, 3.788651], [1.60655, 4.52755, 4.187468], [4.52755, 4.23545, 3.788651], [-0.292092, 0.0, 5.98209], [3.213092, 2.921, 5.98209], [0.0, 0.0, 0.0], [2.921, 2.921, 0.0], [0.0, 0.0, 3.98806], [2.921, 2.921, 3.98806], [2.921, 0.0, 1.99403], [0.0, 2.921, 1.99403], [2.921, 0.0, 5.98209], [0.0, 2.921, 5.98209]]}, "structure_after_relaxing_A": {"symbols": ["O", "O", "O", "O", "O", "O", "O", "O", "O", "O", "O", "O", "Sc", "Sc", "Sc", "Sc", "La", "Bi", "La", "Bi"], "cell": [[5.842, 0.0, 0.0], [0.0, 5.842, 0.0], [0.0, 0.0, 7.955]], "positions": [[1.157662, 1.772072, 7.46725], [4.036855, 1.130941, 0.349092], [1.805145, 4.711059, 7.605908], [4.684338, 4.069928, 0.487751], [0.576789, 0.204099, 1.98875], [2.251685, 3.100073, 1.98875], [1.157662, 1.772072, 4.465251], [4.036855, 1.130941, 3.628408], [1.805145, 4.711059, 4.326592], [4.684338, 4.069928, 3.48975], [5.265211, -0.204099, 5.96625], [3.590315, 2.741927, 5.96625], [0.0, 0.0, 0.0], [2.921, 2.921, 0.0], [0.0, 0.0, 3.9775], [2.921, 2.921, 3.9775], [2.927516, -0.245075, 1.98875], [-0.065395, 2.747959, 1.98875], [2.914484, 0.245075, 5.96625], [0.065395, 3.094041, 5.96625]]}}], "superlattice": {"thicknesses_A": {"Ba₀.₅Ca₀.₅SnO₃": 22.0, "La₀.₅Bi₀.₅ScO₃": 25.9}, "atoms_held": [1, 3, 6, 8, 11, 14, 17, 20, 23, 26, 29, 31, 34, 36, 39, 42, 45, 48, 51, 53, 56, 59, 63, 66, 70, 73, 76, 79, 82, 85, 89, 92, 95, 98, 102, 105, 108, 111, 115, 118], "structure_before_relaxing_A": {"symbols": ["O", "O", "O", "O", "O", "O", "O", "O", "O", "O", "O", "O", "O", "O", "O", "O", "O", "O", "O", "O", "O", "O", "O", "O", "O", "O", "O", "O", "O", "O", "O", "O", "O", "Sn", "Sn", "Sn", "Sn", "Sn", "Sn", "Sn", "Sn", "Sn", "Sn", "Sn", "Ba", "Ba", "Ba", "Ca", "Ca", "Ca", "Ba", "Ba", "Ca", "Ca", "Ca", "O", "O", "O", "O", "O", "O", "O", "O", "O", "O", "O", "O", "O", "O", "O", "O", "O", "O", "O", "O", "O", "O", "O", "O", "O", "O", "O", "O", "O", "O", "O", "O", "O", "O", "O", "O", "O", "O", "O", "Sc", "Sc", "Sc", "Sc", "Sc", "Sc", "Sc", "Sc", "Sc", "Sc", "Sc", "Sc", "Sc", "La", "La", "La", "Bi", "Bi", "Bi", "La", "La", "La", "La", "Bi", "Bi", "Bi"], "cell": [[5.842, 0.0, 0.0], [0.0, 5.842, 0.0], [0.0, 0.0, 47.863617]], "positions": [[1.268544, 1.650672, 47.498529], [1.268544, 1.650672, 7.6385], [1.268544, 1.650672, 15.642088], [4.273845, 1.35632, 8.173261], [4.273845, 1.35632, 16.176849], [1.568155, 4.48568, 47.693944], [1.568155, 4.48568, 7.833915], [1.568155, 4.48568, 15.837503], [4.573456, 4.191328, 8.368676], [4.573456, 4.191328, 16.372264], [0.288367, 0.304999, 2.000897], [0.288367, 0.304999, 10.004485], [0.288367, 0.304999, 18.008073], [2.442237, 2.826782, 2.000897], [2.442237, 2.826782, 10.004485], [2.442237, 2.826782, 18.008073], [1.268544, 1.650672, 4.366883], [1.268544, 1.650672, 12.370471], [1.268544, 1.650672, 20.374059], [4.273845, 1.35632, 3.832121], [4.273845, 1.35632, 11.835709], [4.273845, 1.35632, 19.839297], [1.568155, 4.48568, 4.171468], [1.568155, 4.48568, 12.175056], [1.568155, 4.48568, 20.178644], [4.573456, 4.191328, 3.636706], [4.573456, 4.191328, 11.640294], [4.573456, 4.191328, 19.643882], [5.553633, 5.537001, 6.002691], [5.553633, 5.537001, 14.006279], [3.399763, 3.015218, 6.002691], [3.399763, 3.015218, 14.006279], [3.399763, 3.015218, 22.009867], [-0.0, -0.0, -0.0], [-0.0, -0.0, 8.003588], [-0.0, -0.0, 16.007176], [2.921, 2.921, 8.003588], [2.921, 2.921, 16.007176], [-0.0, -0.0, 4.001794], [-0.0, -0.0, 12.005382], [-0.0, -0.0, 20.00897], [2.921, 2.921, 4.001794], [2.921, 2.921, 12.005382], [2.921, 2.921, 20.00897], [2.939158, 5.765232, 2.000897], [2.939158, 5.765232, 10.004485], [2.939158, 5.765232, 18.008073], [5.826744, 2.744456, 2.000897], [5.826744, 2.744456, 10.004485], [5.826744, 2.744456, 18.008073], [2.902842, 0.076768, 6.002691], [2.902842, 0.076768, 14.006279], [0.015256, 3.097544, 6.002691], [0.015256, 3.097544, 14.006279], [0.015256, 3.097544, 22.009867], [1.157662, 1.772072, 23.510867], [1.157662, 1.772072, 31.465867], [1.157662, 1.772072, 39.420867], [4.036855, 1.130941, 24.347709], [4.036855, 1.130941, 32.302709], [4.036855, 1.130941, 40.257709], [4.036855, 1.130941, 0.349092], [1.805145, 4.711059, 23.649525], [1.805145, 4.711059, 31.604525], [1.805145, 4.711059, 39.559525], [4.684338, 4.069928, 24.486368], [4.684338, 4.069928, 32.441368], [4.684338, 4.069928, 40.396368], [4.684338, 4.069928, 0.487751], [0.576789, 0.204099, 25.987367], [0.576789, 0.204099, 33.942367], [0.576789, 0.204099, 41.897367], [2.251685, 3.100073, 25.987367], [2.251685, 3.100073, 33.942367], [2.251685, 3.100073, 41.897367], [1.157662, 1.772072, 28.463868], [1.157662, 1.772072, 36.418868], [1.157662, 1.772072, 44.373868], [4.036855, 1.130941, 27.627025], [4.036855, 1.130941, 35.582025], [4.036855, 1.130941, 43.537025], [1.805145, 4.711059, 28.325209], [1.805145, 4.711059, 36.280209], [1.805145, 4.711059, 44.235209], [4.684338, 4.069928, 27.488367], [4.684338, 4.069928, 35.443367], [4.684338, 4.069928, 43.398367], [5.265211, 5.637901, 22.009867], [5.265211, 5.637901, 29.964867], [5.265211, 5.637901, 37.919867], [5.265211, 5.637901, 45.874867], [3.590315, 2.741927, 29.964867], [3.590315, 2.741927, 37.919867], [3.590315, 2.741927, 45.874867], [-0.0, -0.0, 23.998617], [-0.0, -0.0, 31.953617], [-0.0, -0.0, 39.908617], [2.921, 2.921, 23.998617], [2.921, 2.921, 31.953617], [2.921, 2.921, 39.908617], [2.921, 2.921, -0.0], [-0.0, -0.0, 27.976117], [-0.0, -0.0, 35.931117], [-0.0, -0.0, 43.886117], [2.921, 2.921, 27.976117], [2.921, 2.921, 35.931117], [2.921, 2.921, 43.886117], [2.927516, 5.596925, 25.987367], [2.927516, 5.596925, 33.942367], [2.927516, 5.596925, 41.897367], [5.776605, 2.747959, 25.987367], [5.776605, 2.747959, 33.942367], [5.776605, 2.747959, 41.897367], [2.914484, 0.245075, 22.009867], [2.914484, 0.245075, 29.964867], [2.914484, 0.245075, 37.919867], [2.914484, 0.245075, 45.874867], [0.065395, 3.094041, 29.964867], [0.065395, 3.094041, 37.919867], [0.065395, 3.094041, 45.874867]]}, "structure_after_relaxing_A": {"symbols": ["O", "O", "O", "O", "O", "O", "O", "O", "O", "O", "O", "O", "O", "O", "O", "O", "O", "O", "O", "O", "O", "O", "O", "O", "O", "O", "O", "O", "O", "O", "O", "O", "O", "Sn", "Sn", "Sn", "Sn", "Sn", "Sn", "Sn", "Sn", "Sn", "Sn", "Sn", "Ba", "Ba", "Ba", "Ca", "Ca", "Ca", "Ba", "Ba", "Ca", "Ca", "Ca", "O", "O", "O", "O", "O", "O", "O", "O", "O", "O", "O", "O", "O", "O", "O", "O", "O", "O", "O", "O", "O", "O", "O", "O", "O", "O", "O", "O", "O", "O", "O", "O", "O", "O", "O", "O", "O", "O", "O", "Sc", "Sc", "Sc", "Sc", "Sc", "Sc", "Sc", "Sc", "Sc", "Sc", "Sc", "Sc", "Sc", "La", "La", "La", "Bi", "Bi", "Bi", "La", "La", "La", "La", "Bi", "Bi", "Bi"], "cell": [[5.842, 0.0, 0.0], [0.0, 5.842, 0.0], [0.0, 0.0, 47.863617]], "positions": [[1.302903, 1.586131, 47.481057], [1.268544, 1.650672, 7.6385], [1.269315, 1.639619, 15.659927], [4.273845, 1.35632, 8.173261], [4.286464, 1.364566, 16.206058], [1.732345, 4.629769, 47.549869], [1.568155, 4.48568, 7.833915], [1.552834, 4.461338, 15.808845], [4.573456, 4.191328, 8.368676], [4.565112, 4.18715, 16.349673], [0.296963, 0.29868, 2.016061], [0.288367, 0.304999, 10.004485], [0.319284, 0.2701, 18.016159], [2.475885, 2.862196, 2.02994], [2.442237, 2.826782, 10.004485], [2.41566, 2.870027, 18.028433], [1.246831, 1.661751, 4.37147], [1.268544, 1.650672, 12.370471], [1.338613, 1.590528, 20.429018], [4.278799, 1.360021, 3.832165], [4.273845, 1.35632, 11.835709], [4.235136, 1.26063, 19.807186], [1.549532, 4.47852, 4.191273], [1.568155, 4.48568, 12.175056], [1.709088, 4.567807, 20.357809], [4.570386, 4.203017, 3.656004], [4.573456, 4.191328, 11.640294], [4.68443, 4.096666, 19.562875], [5.543947, 5.538428, 6.013958], [5.553633, 5.537001, 14.006279], [3.399307, 3.012575, 6.005897], [3.399763, 3.015218, 14.006279], [3.496837, 2.834603, 21.971824], [0.029872, -0.010653, 0.003251], [0.0, 0.0, 8.003588], [0.00157, -0.017398, 16.013462], [2.921, 2.921, 8.003588], [2.915229, 2.916667, 16.013517], [-0.000463, -0.002369, 4.016628], [0.0, 0.0, 12.005382], [0.007129, -0.029462, 20.029385], [2.918618, 2.923366, 4.00826], [2.921, 2.921, 12.005382], [2.984108, 2.923409, 20.018774], [2.960744, 5.75145, 1.969326], [2.939158, 5.765232, 10.004485], [2.943016, 5.741326, 18.022732], [5.885274, 2.73615, 2.175558], [5.826744, 2.744456, 10.004485], [5.815858, 2.702122, 17.927294], [2.900862, 0.078027, 5.998579], [2.902842, 0.076768, 14.006279], [0.013363, 3.102809, 6.030563], [0.015256, 3.097544, 14.006279], [0.048152, 3.151638, 22.024327], [1.221777, 1.722048, 23.498935], [1.157662, 1.772072, 31.465867], [1.171449, 1.758255, 39.400999], [4.038887, 1.1091, 24.244657], [4.036855, 1.130941, 32.302709], [4.045401, 1.140377, 40.270004], [4.205823, 1.173736, 0.053793], [1.808235, 4.71259, 23.641857], [1.805145, 4.711059, 31.604525], [1.80251, 4.701971, 39.5425], [4.707317, 4.065092, 24.432001], [4.684338, 4.069928, 32.441368], [4.675224, 4.078415, 40.406745], [4.846848, 3.990711, 0.304697], [0.576793, 0.148761, 25.977236], [0.576789, 0.204099, 33.942367], [0.584097, 0.141387, 41.875071], [2.260039, 3.12416, 25.970888], [2.251685, 3.100073, 33.942367], [2.25065, 3.100881, 41.884406], [1.172246, 1.765811, 28.470341], [1.157662, 1.772072, 36.418868], [1.273225, 1.64558, 44.364923], [4.029818, 1.132427, 27.612834], [4.036855, 1.130941, 35.582025], [4.077186, 1.114394, 43.614016], [1.802796, 4.707059, 28.325614], [1.805145, 4.711059, 36.280209], [1.838368, 4.717545, 44.170636], [4.678186, 4.085017, 27.456501], [4.684338, 4.069928, 35.443367], [4.694549, 4.063283, 43.405999], [5.338193, 5.542939, 21.967559], [5.265686, 5.636836, 29.957868], [5.265211, 5.637901, 37.919867], [5.361537, 5.45141, 45.87951], [3.595998, 2.747403, 29.958441], [3.590315, 2.741927, 37.919867], [3.486376, 2.893664, 45.872396], [0.04833, 0.043749, 23.993216], [0.0, 0.0, 31.953617], [0.0082, 0.014495, 39.900145], [2.871896, 2.9196, 23.964335], [2.921, 2.921, 31.953617], [2.905373, 2.919359, 39.90306], [2.91422, 2.89373, 0.02541], [0.004975, 0.022341, 27.966844], [0.0, 0.0, 35.931117], [0.058564, 0.01684, 43.833956], [2.918575, 2.92325, 27.968206], [2.921, 2.921, 35.931117], [2.836286, 2.903331, 43.875495], [2.940896, 5.604354, 25.966509], [2.927516, 5.596925, 33.942367], [2.943056, 5.597403, 41.90948], [5.769789, 2.833081, 25.94277], [5.776605, 2.747959, 33.942367], [5.733394, 2.802744, 41.908651], [2.90694, 0.253931, 22.088891], [2.914225, 0.245771, 29.957718], [2.914484, 0.245075, 37.919867], [2.866032, 0.241321, 45.789902], [0.074948, 3.098882, 29.963508], [0.065395, 3.094041, 37.919867], [-0.17942, 3.191231, 46.062114]]}}, "run_times": ["r²SCAN relaxation of a strained layer in the DFT code, 4 runs (20 atoms): 62 to 109 s each on 16 vCPUs (AMD EPYC, Intel Xeon).", "r²SCAN bands and permittivity of a strained layer in the DFT code, 2 runs (20 atoms): 246 to 371 s each on 16 vCPUs (Intel Xeon).", "r²SCAN, HSE06, dielectric-dependent hybrid and spin–orbit levels of a strained layer in the DFT code, 2 runs (20 atoms): 139 to 278 s each on 16 vCPUs (AMD EPYC).", "r²SCAN relaxation of the superlattice (120 atoms): 496 s on 16 vCPUs (Intel Xeon)."]}